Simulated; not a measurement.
{"fragment": "HI", "formula": "HI", "face": "Rh(111)", "about": "Part of a network of reactions for the thermal atomic layer deposition of Rh on itself. The slab was cut from the crystal at rev-vdW-DF2's lattice (a = 3.811 Å), and is 6.6 Å thick, with its lowest 50% of atoms held. In rev-vdW-DF2's tests of this slab with Cl, CO and an adatom, a finer k-mesh than the energies' moved an energy of adsorption by up to 0.01 eV (0.6%), a wider cell (where the site was the same) by 0.04 eV (2.1%), and more held layers by 0.06 eV (3.0%), where the percentages are of those energies' mean size. The clean slab has no moment in rev-vdW-DF2, but r²SCAN+rVV10 has a magnetic state that is 3 meV an atom lower, which isn't used.", "method": "Plane-wave PAW DFT. rev-vdW-DF2 made the structures and vibrations, from starts that learned potentials proposed, and r²SCAN+rVV10, optB88-vdW and RPBE are single points on those structures. optB88-vdW is close kin to rev-vdW-DF2, so their agreement shows little, and RPBE has no dispersion, so it binds large fragments too weakly. A star marks what is adsorbed. Each fragment is alone in its cell on a clean face, where a film that grows is crowded and rough. Energies are electronic, with no zero-point energy unless they say so. The slab is Rh64, with its lowest 32 atoms held, in a cell of 1.01 nm² by 22.5 Å, with a dipole correction. Its k-mesh is 2×2 shifted for structures and 3×3 shifted for energies, which are extrapolated from a Gaussian smearing of 0.2 eV. Each energy had a search for lower electronic states. rev-vdW-DF2's also tested for a magnet, and the other methods have spin only where it found one. Free molecules and solids were relaxed in rev-vdW-DF2 too, in cells and meshes of their own, and each method has one cutoff for them and the slab. Atoms count as bonded within 1.22 times the sum of their covalent radii plus 0.1 Å, and hollows of different stacking aren't told apart. Wavenumbers are with the slab held still, so by the reduced mass the stretch of a bond to one of its atoms is too low, by up to about half where that atom is much the lighter.", "search": "The learned potential PET-MAD relaxed 32 starts, which were made by docking it at random sites. It then tried 16 changes to the lowest. Another learned potential relaxed 48 more starts. DFT relaxed 2 of the proposed structures.", "known_errors": ["Against 9 binding energies of H, O and small molecules on Ru, Rh and Ir, derived from measurements, the mean absolute error was 0.33 eV (29% of the mean size) in rev-vdW-DF2, 0.49 (43%) in r²SCAN+rVV10, 0.33 (29%) in optB88-vdW and 0.29 (25%) in RPBE. In rev-vdW-DF2, all of them were too strong. RPBE's error is mostly that of NH₃ and two alkanes, which it binds too weakly or not at all. In rev-vdW-DF2, 7 differences between them of over 0.2 eV (0.61 on average) were 25% off, and 100% had the right sign. So rev-vdW-DF2 missed our pass mark (0.2 eV and 25%, with differences under 50% off and 85% right in sign). Trends between faces are barely tested. No measured case had a halogen, a precursor or a large ligand, or was on Mo or a compound.", "A random 75 early fragments were searched again, about three times as hard and from another seed. In rev-vdW-DF2 that found a state over 0.1 eV lower (3% of a mean formation energy) in 6 of them, by at most 0.8 eV. The larger ones among them had had about 50 to 65 starts on PET-MAD, where later ones have 112."], "first_starts_that_became_something_else_on_PET-MAD": {"H* + I*": 29}, "adsorption_energy_eV": {"reaction": "HI(g) → HI*", "rev-vdW-DF2": -0.76, "r²SCAN+rVV10": -0.9, "optB88-vdW": -0.77, "RPBE": -0.15, "range": "0.75 eV, 116% of their mean size (0.14 eV without RPBE)", "signs": "agree"}, "desorption": {"about": "Whole, by detailed balance with an ideal gas, assuming that every collision sticks with no barrier, on 15 sites a nm². It may react sooner. The adsorbate's atoms vibrate harmonically on a rigid slab, with imaginary modes and those under 50 cm⁻¹ raised to that, which understates the entropy of what is loosely bound.", "°C": [200, 300, 400], "rev-vdW-DF2_zero_point_change_on_adsorbing_eV": 0.03, "free_energy_of_adsorption_at_10_Pa_eV": {"rev-vdW-DF2": [0.27, 0.48, 0.69], "r²SCAN+rVV10": [0.14, 0.35, 0.55], "optB88-vdW": [0.27, 0.48, 0.68], "RPBE": [0.88, 1.09, 1.29]}, "log10_rate_constant_per_s": {"rev-vdW-DF2": [6.8, 8.0, 8.9], "r²SCAN+rVV10": [5.3, 6.9, 7.9], "optB88-vdW": [6.7, 8.0, 8.9], "RPBE": [13.3, 13.4, 13.5], "range": [8.0, 6.5, 5.6], "range_without_RPBE": [1.5, 1.1, 1.0]}}, "in_rev-vdW-DF2": {"bonded": "I to 1 Rh", "bonds_to_the_slab_Å": {"I1–Rh(s)": [2.62]}, "own_bonds_Å": {"I1–H2": 1.66}, "bader_charge_e": 0.19, "bader_charges_e": {"I1": 0.25, "H2": -0.06}, "work_function_eV": {"clean": 5.43, "with_it": 4.75}, "d_band_centre_of_the_bonded_atoms_when_clean_eV": -1.77, "largest_move_of_a_slab_atom_Å": 0.08, "wavenumbers_cm-1": "13 19 57 103 407 1973", "structure_Å": "I1 0.00 0.00 2.67; H2 1.26 -0.87 3.31; Rh(s) 0.34 -0.24 0.08"}, "doubts": ["Some of these results are doubtful; see the notes after them."], "notes_on_the_results": {"doubts": ["In DFT 1 of its 2 starts didn't stay whole, and the lowest of those became H* + I*, so this minimum may be a high and short-lived one, whose energy is no guide to how strongly the face binds it."]}, "run_times": ["a search for a fragment's poses with the learned potential PET-MAD (66 atoms): 242 s on 16 vCPUs (AMD EPYC).", "relaxations with a learned potential, and not DFT (66 atoms): 6 s on one shared H100.", "rev-vdW-DF2 relaxation of a slab, 3 runs (64 to 66 atoms): 27 to 255 s each on 16 vCPUs (AMD EPYC).", "rev-vdW-DF2 single point on a slab, with a search for lower electronic states, 3 runs (64 to 66 atoms): 21 to 422 s each on 16 vCPUs (AMD EPYC).", "r²SCAN+rVV10 single point on a slab, with a search for lower electronic states, 2 runs (64 to 66 atoms): 103 to 244 s each on 16 vCPUs (AMD EPYC).", "optB88-vdW single point on a slab, with a search for lower electronic states, 2 runs (64 to 66 atoms): 43 to 81 s each on 16 vCPUs (AMD EPYC).", "RPBE single point on a slab, with a search for lower electronic states, 2 runs (64 to 66 atoms): 26 to 54 s each on 16 vCPUs (AMD EPYC).", "rev-vdW-DF2 force constants of an adsorbate by finite differences in the DFT code (66 atoms): 207 s on 16 vCPUs (AMD EPYC)."]}